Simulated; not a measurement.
{"formula": "GaMo4S8", "space_group": "R3m", "property": "orbital make-up of the electronic states", "method": {"name": "r²SCAN, with Löwdin's projections of the states", "program": "our DFT code", "known_error": "In our tests on 61 crystals, our DFT code and VASP agreed within 0.05 eV on a centre and 1 point on a share nine times in ten, but another choice of orbitals often changes a share by 10 to 60% of itself, and typically moves a centre by 0.1 eV, or by 0.3 for an early metal's d and 0.7 for a metal's p."}, "notes": ["Our DFT code projects the states on free atoms' orbitals, made orthogonal by Löwdin's method, and our own script averages over energy, so counts and shares are approximate.", "A shell's centre is the mean energy of the middle 80% of its filled states, over all its element's atoms, and its marks are the means around their 10% and 90% points. Its count includes its share of the bonds, so a formally empty shell has one too.", "Energies are from the valence-band top, and states are counted down to −17 eV. A shell may have gaps between its marks, so its centre is a mean and needn't be a level. Weight in a distant band can pull a mark far out, and the centre too.", "The shares of the highest filled and the lowest empty state are means over any states that are degenerate with them. Those within 0.3 eV can differ, since a flatter band nearby can outweigh that state.", "The rest of the states lies in shells that aren't named, such as most elements' outer s, or in no orbital, as between the atoms. Most metals' empty p shells aren't projected on, so their neighbours' counts and shares take in part of that weight.", "The remaining notes are on the crystal's structure and ground state.", "r²SCAN can choose the wrong magnetic order, or give one to a crystal that really has none."], "caution": "The crystal's structure or ground state is in some doubt; see the notes after the results.", "structure": {"cell": {"a": 6.962, "c": 16.763}, "sites": [["Ga", "3a", 0, 0, 0], ["Mo", "3a", 0, 0, 0.4031], ["Mo", "9b", 0.1959, 0.8041, 0.2012], ["S", "3a", 0, 0, 0.1365], ["S", "3a", 0, 0, 0.6323], ["S", "9b", 0.1793, 0.8207, 0.4583], ["S", "9b", 0.1803, 0.8197, 0.9572]], "relaxed_in": "r²SCAN", "starting_structure": "a calculated one from the Materials Project"}, "values": {"filled_shells": {"Ga 4s": {"electrons_per_atom": 1.0, "centre_eV": -8.5, "lower_mark_eV": -14.3, "upper_mark_eV": -4.2}, "Ga 4p": {"electrons_per_atom": 1.7, "centre_eV": null, "lower_mark_eV": null, "upper_mark_eV": -2.1}, "Mo 4d": {"electrons_per_atom": 5.1, "centre_eV": -2.88, "lower_mark_eV": null, "upper_mark_eV": -0.2}, "S 3p": {"electrons_per_atom": 4.4, "centre_eV": -3.73, "lower_mark_eV": -5.9, "upper_mark_eV": -1.7}}, "shares_within_0.3_eV_of_the_valence_band_top_percent": {"Mo 4d": 79, "S 3p": 16, "Ga 4p": 1, "the rest": 5}, "shares_within_0.3_eV_of_the_conduction_band_bottom_percent": {"Mo 4d": 81, "S 3p": 14, "Ga 4p": 1, "the rest": 5}, "shares_of_the_highest_filled_state_percent": {"Mo 4d": 79, "S 3p": 19, "the rest": 2}, "shares_of_the_lowest_empty_state_percent": {"Mo 4d": 79, "S 3p": 11, "Ga 4p": 4, "the rest": 6}, "other_spins_edge_below_the_valence_band_top_eV": 0.09, "other_spins_edge_above_the_conduction_band_bottom_eV": 1.03, "top_and_bottom_have_opposite_spins": false}, "ground_state": {"method": "r²SCAN", "program": "our DFT code", "energy_above_hull_meV_per_atom": 0, "magnetic_order": "ferromagnetic", "kind_of_order_is_decided_in_this_method": false}, "notes_on_the_results": {"notes": ["Part of Ga 4p lies far down, among the s bands, which pull its lower mark down to −13.7 eV, and can pull its centre too, which comes out at −7.23 eV, so neither is given as a value.", "Part of Mo 4d lies far down, among the s bands, which pull its lower mark down to −7.7 eV, so that isn't given as a value.", "The remaining notes are on the crystal's structure and ground state.", "The magnetic order is undecided, since the lowest states are too close to rank with confidence.", "The gap depends on the order: in r²SCAN and on the same k-points, another state, with opposed spins and no net moment, has a gap that is 0.11 eV wider.", "In r²SCAN, a gap as narrow as this crystal's is often half the real one, or less."]}, "run_times": {"this_property": ["Our DFT code, r²SCAN single point with density of states (13 atoms, 5×5×5 k-mesh, 10×10×10 k-mesh for the density of states, spin-polarised): 55 s on 16 vCPUs (AMD EPYC)."]}}